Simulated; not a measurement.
{"what": "Modifying a surface, as before an etch: added Cl, on bare Si(111), with adatoms and rest atoms (2×2)", "coverage": "6 Cl atoms in the cell, which is 3.9 per nm², or 1/2 for each (1×1) cell of the unreconstructed face", "series": "The coverage changes, through 2, 4, 6, 8, 12, 16, 18 and 24 in the cell.", "method": "Plane-wave PAW DFT in our DFT code, with a smooth cutoff centred on 570 eV, a Γ-centred 3×3 mesh, a dipole correction, and Gaussian smearing of 0.02 eV, extrapolated to zero. Slabs and gases were relaxed in r²SCAN+rVV10. RPBE, rev-vdW-DF2 and HSE06 are single points on the r²SCAN+rVV10 structures and lattice, and of those only rev-vdW-DF2 has dispersion. The cell keeps the untreated lattice, so a modified layer can be strained. Energies have no zero-point, thermal or spin–orbit terms, and none is a barrier. Each slab's energy had a search for lower electronic states, spin-polarised ones included (a lighter one in HSE06). Each gas is the lowest of a few shapes, in each functional's own lowest spin, which needn't be the measured ground state.", "starting_surface": "H₁₂Si₇₅, over 153.5 Å². The slab was cut from the bulk crystal, with 3 bilayers, adatoms on T4 sites and an H-capped back. The lowest bilayer and its H are held. The (2×2) pattern is a model of the real face's larger 7×7 reconstruction.", "search": "Basin hopping with short anneals, on the learned potentials PET-MAD-XS and PET-MAD-S (1.6), which have no spin, tried 6,302 structures, with the added atoms on the surface, in its bonds and beneath it. From the lowest, 200 more were tried on another learned potential. The lowest structures on like materials and with other added elements were also tried here, first on a learned potential. The structure shown was missed by this coverage's own search, and made from the lowest with another element in the added one's place. The surface's own atoms could move, but none was added or lost. A structure didn't count if a molecule had come off, if two like added atoms had bonded, if one lay among the held atoms, or if it stood over 6 Å above the starting top. DFT calculated 20 of them and relaxed 8, with PET-MAD-S choosing the optimiser's steps. The lowest in this cell needn't be the real surface's form, nor one that it can reach.", "known_errors": "This kind's check against measurements passed for structures, and missed for energies and levels. In r²SCAN+rVV10, 25 bond lengths of adatoms on metals, Si and Ge were off by a mean 1.3% (0.03 Å), and the commonest site was right in all 30 layers, though for I on Ni(100) the lowest structure was a rebuilt one, and not the measured overlayer. It overbound H, O, Cl and I on metals by a mean 12% of the bond to the free atom (0.41 eV in 14 cases, against a mark of 8%), and by 28% in the four with a halogen. On those 14, rev-vdW-DF2 erred by 12% and RPBE by 5%. They take the lowest calculated coverage, which can be below the measured one. In r²SCAN+rVV10, eight changes of a work function, ionisation energy or electron affinity were off by a mean 38% (0.51 eV, against a mark of 25%), and 11 of 12 measured signs were right. The largest error was 87% (2.6 eV), for O on diamond, where the search found a rebuilt layer that the real surface needn't have. No binding energy was checked on a semiconductor. Against nine measured enthalpies of reactions among main-group gases, the bare electronic energies were off by a mean 2% (0.16 eV) in r²SCAN+rVV10, 8% in RPBE, 5% in rev-vdW-DF2 and 2% in HSE06. Against four of tungsten's fluorides, which also lack spin–orbit coupling, r²SCAN+rVV10 overbound by a mean 7% (0.9 eV). Removal energies haven't been checked against measurements, and aren't etch rates. They can jump by several eV between coverages, with how well the hole heals. Of about 1,600 whose remaining atoms another calculation also reached, a fifth were over 10% lower with the rest in its lowest known form. RPBE's removal energies can be far below the others'. In one test each on Si, TiN and HfO₂, relaxing the slabs in RPBE at its own volume raised them by 1, 5 and 19% (up to 0.65 eV), which closed under a fifth of that difference. A second search, twice as hard and from another seed, ended over 0.05 eV a cell above or below the first in 3 of 78 plain overlayers, and in 33 of 76 rebuilt layers. Those 33 differed by a median 3% of the mean reaction energy (0.04 eV), and four by over 10%. On the same structures and one k-point, VASP differed from our DFT code by a mean 0.7% in both 173 reaction energies (0.01 eV) and 100 removal energies (0.03 eV). Lower structures can still have been missed. A rebuilt layer's shift of levels depends on the structure that its search ended in, which all the methods share. In 76 such layers a second search moved it by a mean 22% (0.24 eV) in r²SCAN+rVV10, and by up to 2 eV, with a change of sign. It moved 78 plain overlayers' shifts by a mean 4%, and seven of those by 0.05 to 0.5 eV.", "lowest_structure_in_r²SCAN+rVV10": "Back bonds broken in the cell: 6. Added atoms that lie beneath a neighbour: 0. Atoms other than H, N, O, S and halogens that lie over 1.2 Å from the starting places that they best match: 2 Si (up to 3.8 Å). New bonds among the surface's own atoms: 4 Si–Si.", "reaction_energies_eV (negative is downhill)": [{"reaction": "1/2 Cl₂(g) → Cl(surface)", "mean_from_the_starting_surface": {"r²SCAN+rVV10": -2.85, "RPBE": -2.44, "rev-vdW-DF2": -2.62, "HSE06": -2.76}, "methods_on_its_sign": "they agree", "mean_from_4_to_6_in_the_cell": {"r²SCAN+rVV10": -2.77, "RPBE": -2.45, "rev-vdW-DF2": -2.58, "HSE06": -2.71}}, {"reaction": "Cl(g) → Cl(surface)", "mean_from_the_starting_surface": {"r²SCAN+rVV10": -4.16, "RPBE": -3.74, "rev-vdW-DF2": -4.03, "HSE06": -4.06}, "methods_on_its_sign": "they agree"}, {"reaction": "HCl(g) → Cl(surface) + 1/2 H₂(g)", "mean_from_the_starting_surface": {"r²SCAN+rVV10": -1.89, "RPBE": -1.54, "rev-vdW-DF2": -1.76, "HSE06": -1.78}, "methods_on_its_sign": "they agree"}], "taking_off_an_atom": {"about": "The energy to take one atom of the surface into the gas, alone or with ligands from within 5 Å. PET-MAD-S ranked up to 12 unlike atoms that have enough within that reach, mostly with only their own and the nearest others, and DFT relaxed what the easiest of those left behind. That had no further search, so each value is an upper bound on its reaction's energy in this cell. A lone atom was taken from a modified site. Bonds and moves are net changes, since a like atom can drop into the hole. Only these products were tried.", "from_this_surface": [{"leaves_as": "SiCl(g)", "its_unpaired_electrons_in_r²SCAN+rVV10": 1, "energy_eV": {"r²SCAN+rVV10": 4.67, "RPBE": 4.24, "rev-vdW-DF2": 4.63, "HSE06": 4.54}, "methods_on_the_sign": "they agree", "bonds_cut": {"Si–Si": 3}, "its_ligands": "It had 1 of its 1 ligand already.", "atoms_tried": 7, "largest_move_of_the_rest_Å": 0.49}, {"leaves_as": "SiCl₂(g)", "its_unpaired_electrons_in_r²SCAN+rVV10": 0, "energy_eV": {"r²SCAN+rVV10": 4.39, "RPBE": 3.74, "rev-vdW-DF2": 4.33, "HSE06": 4.17}, "methods_on_the_sign": "they agree", "bonds_cut": {"Si–Si": 3, "Si–Cl": 1}, "its_ligands": "It had 1 of its 2 ligands, and took 1 from other atoms.", "atoms_tried": 5, "largest_move_of_the_rest_Å": 0.49}], "from_the_starting_surface": [{"leaves_as": "Si(g)", "its_unpaired_electrons_in_r²SCAN+rVV10": 2, "energy_eV": {"r²SCAN+rVV10": 5.23, "RPBE": 4.85, "rev-vdW-DF2": 5.2, "HSE06": 5.11}, "methods_on_the_sign": "they agree", "bonds_cut": {"Si–Si": 4}, "atoms_tried": 5, "largest_move_of_the_rest_Å": 0.53}]}, "the_modified_layer": {"about": "All in r²SCAN+rVV10, as means over each group. For the surface's own atoms, two numbers are the values before and after the modification. Bonds are judged by distance. A back bond joins two of the starting surface's atoms, other than H and terminal groups, and counts as broken once it's 25% longer or another atom has gone into it. ICOHP (more negative for a stronger covalent bond, and not a bond energy) and the bond order ICOBI come from our DFT code's own, still provisional projection, and compare only between bonds of the same elements. Bader's charges are left out where their basins are in doubt. Löwdin's depend on the projection, and show only trends.", "added_atoms": [{"atoms": "6 Cl, bonded to 1 Si", "height_over_those_Å": 2.07, "Bader_charge_e": -0.77, "Löwdin_charge_e": -0.21, "Cl–Si": {"length_Å": 2.07, "ICOHP_eV": -7.01, "ICOBI": 0.88}}], "lowest_and_highest_added_atom_over_the_starting_top_Å": [0.97, 2.31], "mean_distance_to_the_nearest_like_added_atom_Å": {"Cl": 4.27}, "the_surface's_atoms": [{"atoms": "6 Si, bonded to 1 Cl of the added atoms", "rise_Å": 0.11, "Bader_charge_e": [0.08, 0.74], "change_of_Löwdin_charge_e": 0.34, "back_bonds_an_atom": {"before": 3.8, "kept": 2.5, "broken": 1.3, "new": {"Si": 0.7}}, "kept_back_bonds": {"to": "Si", "length_Å": [2.413, 2.414], "ICOHP_eV": [-4.73, -4.85], "ICOBI": [0.856, 0.831]}}], "broken_back_bonds_in_the_cell": 6}, "levels_eV": {"about": "The edges are the highest filled and lowest empty levels on the mesh, from the vacuum over the top face. The whole slab's are often states of its untreated back, so the upper half's take only levels with a third or more of their weight above about the starting slab's middle, and can jump by 1 eV or more as a level crosses that share. They are a thin slab's, which may be surface states, and aren't the bulk's ionisation energy or electron affinity.", "edges": {"r²SCAN+rVV10": {"before": {"whole_slab": [-5.07, -4.35], "upper_half": [-5.07, -4.35]}, "after": {"whole_slab": [-5.65, -4.45], "upper_half": [-5.65, -4.45]}}, "HSE06": {"before": {"whole_slab": [-5.21, -4.15], "upper_half": [-5.21, -4.15]}, "after": {"whole_slab": [-5.93, -4.32], "upper_half": [-5.93, -4.32]}}}, "rise_of_the_vacuum_level_over_the_held_atoms'_potential": {"r²SCAN+rVV10": 0.46, "RPBE": 0.49, "rev-vdW-DF2": 0.5, "HSE06": 0.58}}, "other_structures": {"others_that_r²SCAN+rVV10_relaxed_to_within_0.01_to_0.2_eV_a_cell": 0, "some_with_other_sites_or_bonds (which needn't be the next lowest)": [{"r²SCAN+rVV10_energy_above_this_one_eV_a_cell": 0.38, "added_atoms": "6 Cl bonded to 1 Si. Broken bonds of the surface's own: 0."}]}, "structure": {"about": "Relaxed in r²SCAN+rVV10, in Cartesian Å, and without its 60 deepest atoms.", "cell": [[13.315, 0.0, 0.0], [-6.657, 11.531, 0.0], [0.0, 0.0, 29.0]], "added": ["Cl -2.24 7.69 14.04", "Cl 1.12 1.94 14.04", "Cl 7.78 1.91 14.04", "Cl 5.57 5.73 12.70", "Cl 5.57 9.65 12.70", "Cl 2.17 7.69 12.70"], "others": ["Si -2.24 7.69 11.98", "Si 1.12 1.94 11.98", "Si 7.78 1.91 11.98", "Si 5.56 5.75 10.62", "Si 5.56 9.63 10.62", "Si 2.20 7.69 10.62", "Si 2.12 3.66 10.57", "Si -4.23 7.69 10.57", "Si 8.77 0.18 10.57", "Si 5.80 1.88 10.56", "Si -0.86 1.96 10.56", "Si -1.27 5.97 10.56", "Si -1.27 9.41 10.56", "Si 2.13 0.24 10.56", "Si 8.78 3.61 10.56", "Si 4.44 0.00 9.99", "Si -2.22 3.84 9.99", "Si 1.03 9.64 9.93", "Si 7.83 5.71 9.93", "Si -5.48 9.66 9.93", "Si 1.03 5.74 9.93", "Si 4.45 3.76 9.93", "Si 11.11 0.08 9.93", "Si 4.44 7.69 9.85", "Si 1.13 1.95 9.31", "Si 7.78 1.89 9.31", "Si -2.25 7.69 9.31"]}, "run_times": ["r²SCAN+rVV10 relaxation of the starting surface in our DFT code, with other functionals' single points (87 atoms): 509 s on 16 vCPUs (AMD EPYC).", "r²SCAN+rVV10 relaxations of a gas in our DFT code, with other functionals' single points, 7 runs (1 to 3 atoms): 29 to 470 s each on 8 vCPUs (AMD EPYC).", "r²SCAN+rVV10 relaxations with the treatment undone, in our DFT code (87 atoms): 231 s on 16 vCPUs (Intel Xeon 6975P-C).", "r²SCAN+rVV10 relaxations of the surfaces that products leave behind, in our DFT code, with other functionals' single points, 2 runs (86 to 90 atoms): 1,273 to 8,259 s each on 16 vCPUs (AMD EPYC, Intel Xeon Platinum 8488C).", "HSE06 single points in our DFT code, from r²SCAN+rVV10's states, 2 runs (87 to 93 atoms): 68 to 90 s each on one H100.", "basin hopping on the learned potentials PET-MAD-XS and PET-MAD-S (1.6), 2 runs (93 atoms): 1,166 to 1,792 s each on 16 vCPUs (AMD EPYC).", "random changes to structures, with no calculation: 9 s on 4 vCPUs (Intel Xeon).", "relaxations with a learned potential, and not DFT, 7 runs (93 atoms): 1 to 13 s each on one shared H100.", "r²SCAN+rVV10 relaxations of a coverage's candidates in our DFT code, with other functionals' single points, 2 runs (93 atoms): 1,085 to 2,400 s each on 16 vCPUs (AMD EPYC, AMD EPYC 9755).", "a look for atoms to remove, on the learned potential PET-MAD-S (1.6): 59 s on 16 vCPUs (Intel Xeon)."]}